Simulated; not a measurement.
{"formula": "NaPbCd2Cl8", "space_group": "P2/m", "property": "band gap", "method": {"name": "HSE06, without phonons or spin–orbit coupling", "program": "dft", "known_error": "We have no test on such magnets, and in our tests on 44 magnetic insulators of 3d metals HSE06 missed the measured gap by 0.7 eV on average."}, "notes": ["The least direct gap is taken within one spin.", "Spin–orbit coupling, which is left out, may narrow or close this gap.", "In our tests on 186 insulators with lead, it took 0.3 eV off the gap in the median, and up to 1.4.", "HSE06's band edges were sought on its k-mesh, at points where the ground state's bands lie at or near their edges, and where its own levels pointed to a narrower gap. So a place that symmetry doesn't fix is usually taken from those bands, and is only rough.", "HSE06 with spin–orbit coupling isn't set up here for magnets.", "Coordinates of k are in the reciprocal axes of the conventional cell.", "The remaining notes are on the crystal's structure and ground state.", "Without a U, r²SCAN+rVV10 can turn an insulating oxide or halide with moments into a metal.", "r²SCAN+rVV10 can give a metal moments that are too large, or that the real one lacks, and can choose the wrong order."], "caution": "The crystal's structure or ground state is in some doubt; see the notes after the results.", "structure": {"cell": {"a": 6.063, "b": 7.919, "c": 6.425, "beta": 90.21}, "sites": [["Na", "1a", 0, 0, 0], ["Pb", "1b", 0, 0.5, 0], ["Cd", "2l", 0.5, 0.2402, 0.5], ["Cl", "2m", 0.2652, 0, 0.6553], ["Cl", "2n", 0.2641, 0.5, 0.6471], ["Cl", "4o", 0.2522, 0.2527, 0.1615]], "relaxed_in": "r²SCAN+rVV10", "starting_structure": "a calculated one from the Alexandria database"}, "values": {"band_gap_eV": 0.17, "gap_type": "between opposite spins", "valence_top_at": "near k = (0.31, 0.5, −0.25)", "conduction_bottom_at": "Γ", "least_direct_gap_eV": 1.36, "least_direct_gap_at": "Γ", "band_gap_with_spin_orbit_eV": null, "sizes_of_the_largest_moments_within_atomic_spheres_μB": {"Pb": 0.19, "Cl": 0.13}}, "ground_state": {"method": "r²SCAN+rVV10", "program": "dft", "energy_above_hull_meV_per_atom": 67, "band_gap_eV": 0.0, "band_gap_with_spin_orbit_eV": 0.0, "magnetic_order": "ferromagnetic", "kind_of_order_is_decided_in_this_method": false}, "notes_on_the_results": {"notes": ["The valence top is in the majority spin, and the conduction bottom in the other.", "The remaining notes are on the crystal's structure and ground state.", "The magnetic order is undecided, since no order with opposed spins was tried.", "The ground state's Fermi level lies about 0.5 eV above a gap of about 0.3 eV, with 1 electron between them for every 12 atoms, and about 0.4 eV below a gap of about 3.2 eV, with 1 hole between them for every 12 atoms.", "By the formula's charges, its Pb has a partly filled s shell, so in the real crystal those ions may split into two valences, and have no moments. In our tests the lowest forms of BaBiO₃, SrBiO₃ and BiO₂ had two Bi sites and no moments."]}, "run_times": {"this_property": ["HSE06 single point with band energies, 2 runs (12 atoms, 54 k-points, spin-polarised): 73 s (bands at 10 k-points) and 75 s (bands at 5 k-points) on 16 vCPUs (Intel Xeon)."]}}